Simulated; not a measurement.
{"formula": "Gd3ZnAlS7", "space_group": "P6_3", "property": "magnetic ground state among collinear orders", "method": {"name": "r²SCAN", "program": "dft", "known_error": "On compounds whose moments are Gd's in our tests, it told rightly whether a magnet has a net moment or is an antiferromagnet in 74 of 88, and gave a net moment to 14 of the 68 antiferromagnets. Its competing phases and elements may have used one too. Put on one zero, their energies agreed within 0.13 meV per atom in nine of ten, but about one magnetic run in fifty ended in another state."}, "notes": ["The moments are spins alone, and a site's is that within a sphere whose radius is about 0.4 of its atom's shortest bond.", "The gap in r²SCAN is typically 20 to 30% too narrow, by our tests."], "caution": "Some of these results are doubtful; see the notes after them.", "structure": {"cell": {"a": 9.785, "c": 6.21}, "sites": [["Gd", "6c", 0.1524, 0.3792, 0], ["Zn", "2a", 0, 0, 0.1602], ["Al", "2b", "1/3", "2/3", 0.4224], ["S", "2b", "1/3", "2/3", 0.7843], ["S", "6c", 0.0948, 0.572, 0.2686], ["S", "6c", 0.1099, 0.2561, 0.5795]], "relaxed_in": "r²SCAN", "starting_structure": "a calculated one from the Materials Project"}, "values": {"magnetic_order": "antiferromagnetic", "kind_of_order_is_decided_in_this_method": false, "net_moment_μB_per_formula_unit": 0.0, "site_moments_μB": {"Gd": [6.98, -6.98]}, "list_of_orders": [{"order": "the ground state's order (spins opposed in 2/3 of the Gd–Gd pairs at 4.27 Å, 1/3 at 4.48 Å, all at 5.58 Å and 2/3 at 5.60 Å)", "energy_meV_per_magnetic_atom": -1.1}, {"order": "spins opposed in 2/3 of the Gd–Gd pairs at 4.27 Å, half at 4.48 Å, half at 5.58 Å and 2/3 at 5.60 Å", "energy_meV_per_magnetic_atom": -1.1}, {"order": "spins opposed in 2/3 of the Gd–Gd pairs at 4.27 Å, 1/3 at 4.48 Å, 2/3 at 5.58 Å and 2/3 at 5.60 Å", "energy_meV_per_magnetic_atom": -1.0}, {"order": "spins opposed in 2/3 of the Gd–Gd pairs at 4.27 Å, 2/3 at 4.48 Å, 1/3 at 5.58 Å and 2/3 at 5.60 Å", "energy_meV_per_magnetic_atom": -0.9}, {"order": "parallel spins", "energy_meV_per_magnetic_atom": 0}]}, "ground_state": {"method": "r²SCAN", "program": "dft", "energy_above_hull_meV_per_atom": 41}, "notes_on_the_results": {"notes": ["By their coarse meshes of k-points, the list's energies can be several meV off.", "The crystal's relaxation moved far from the starting structure.", "The magnetic order is undecided, since the lowest states are too close to rank with confidence. One of them has a net moment of 7.0 μB per formula unit, and the values are for another. Spins are opposed in 2/3 of the Gd–Gd pairs at 4.27 Å and in 1/3 at 4.48 Å. The pairs that S bridges at over 140° are Gd–S–Gd at 5.58 Å (147°), all opposed; and Gd–S–Gd at 5.60 Å (150°), 2/3 opposed.", "This is the lowest state found from 13 collinear starts. The list's distances and energies, per Gd, are from rougher runs with fewer k-points, on the structure relaxed from parallel spins. With the full k-points, and relaxed only where that promised a gain, this state lies 1.1 meV per Gd below parallel spins. Relaxing this order promised next to no gain, so its structure is the one to which the parallel start relaxed. In the rougher runs, an opposed order at −1.1 meV per Gd has a gap in r²SCAN that is 0.09 eV wider than parallel spins'. The list leaves out further states, from −0.8 up."]}}